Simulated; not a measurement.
{"formula": "NbCoRhPt", "space_group": "Pmmm", "property": "orbital make-up of the electronic states", "method": {"name": "r²SCAN, with Löwdin's projections of the states", "program": "our DFT code", "known_error": "In our tests on 61 crystals, our DFT code and VASP agreed within 0.05 eV on a centre and 1 point on a share nine times in ten, but another choice of orbitals often changes a share by 10 to 60% of itself, and typically moves a centre by 0.1 eV, or by 0.3 for an early metal's d and 0.7 for a metal's p."}, "notes": ["Our DFT code projects the states on free atoms' orbitals, made orthogonal by Löwdin's method, and our own script averages over energy, so counts and shares are approximate.", "A shell's centre is the mean energy of the middle 80% of its filled states, over all its element's atoms, and its marks are the means around their 10% and 90% points. Its count includes its share of the bonds, so a formally empty shell has one too.", "Energies are from the Fermi level, and states are counted down to −12 eV, or −17 for Nb 4d. A shell may have gaps between its marks, so its centre is a mean and needn't be a level. Weight in a distant band can pull a mark far out, and the centre too.", "Densities of states are of both spins, and are converged to about 5%, except beside narrow peaks and in dips. Those at the Fermi level are averaged over about 0.1 eV, so beside a steep edge they take in its tail.", "The rest of the states lies in shells that aren't named, such as most elements' outer s, or in no orbital, as between the atoms. Most metals' empty p shells aren't projected on, so their neighbours' counts and shares take in part of that weight.", "These states are calculated without spin–orbit coupling, which would split Pt 5d.", "The remaining notes are on the crystal's structure and ground state.", "r²SCAN puts the magnetic metals Cr, Fe and Co too low in energy beside many of their compounds, so one that has been made can seem unstable, most of all where that element is among its competing phases.", "r²SCAN can give a metal moments that are too large, or that the real one lacks, and can choose the wrong order."], "structure": {"cell": {"a": 3.796, "b": 3.819, "c": 3.921}, "sites": [["Nb", "1a", 0, 0, 0], ["Co", "1d", 0.5, 0, 0.5], ["Rh", "1f", 0.5, 0.5, 0], ["Pt", "1g", 0, 0.5, 0.5]], "relaxed_in": "r²SCAN", "starting_structure": "a calculated one from the Alexandria database"}, "values": {"filled_shells": {"Nb 4d": {"electrons_per_atom": 4.1, "centre_eV": -3.53, "lower_mark_eV": -6.1, "upper_mark_eV": -0.9}, "Co 3d": {"electrons_per_atom": 7.7, "centre_eV": -2.32, "lower_mark_eV": -4.6, "upper_mark_eV": -0.8}, "Rh 4d": {"electrons_per_atom": 8.3, "centre_eV": -3.27, "lower_mark_eV": -5.7, "upper_mark_eV": -1.3}, "Pt 5d": {"electrons_per_atom": 8.8, "centre_eV": -4.4, "lower_mark_eV": -6.0, "upper_mark_eV": -1.8}}, "states_at_the_fermi_level_per_eV_per_atom": 0.31, "mean_states_per_eV_per_atom_in_ranges_from_the_fermi_level": {"−1.5 to 0 eV": 0.86, "−0.3 to 0 eV": 0.28, "0 to 0.3 eV": 0.36, "0 to 1.5 eV": 0.99}, "shares_at_the_fermi_level_percent": {"Nb 4d": 32, "Co 3d": 28, "Rh 4d": 17, "Pt 5d": 13, "the rest": 10}, "states_at_the_fermi_level_per_eV_per_atom_of_its_element": {"Nb 4d": 0.39, "Co 3d": 0.34, "Rh 4d": 0.21, "Pt 5d": 0.16}}, "ground_state": {"method": "r²SCAN", "program": "our DFT code", "energy_above_hull_meV_per_atom": 12, "magnetic_order": "antiferromagnetic"}, "notes_on_the_results": {"notes": ["Within 1.5 eV of the Fermi level the density of states, per eV and atom and averaged over about 0.1 eV, is highest (1.57) at +1.00 eV. Within 1.5 eV of the Fermi level it is lowest (0.24) at −0.15 eV."]}, "run_times": {"this_property": ["Our DFT code, r²SCAN single point with density of states (8 atoms, 405 k-points, 2,601-point k-mesh for the density of states, spin-polarised): 29 s on 16 vCPUs (AMD EPYC)."]}}